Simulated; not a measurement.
{"formula": "Zr2ON2", "space_group": "P1", "property": "relaxed structure and formation energy", "method": {"name": "r²SCAN", "program": "dft", "known_error": "On compounds other than oxides and halides in our tests, it missed measured formation enthalpies by 0.06 eV per atom and volumes by 1.6% on average. Its competing phases and elements may have used any of our builds. Put on one zero, their energies agreed within 0.13 meV per atom in nine of ten, but about one magnetic run in fifty ended in another state."}, "notes": ["A learned potential took the relaxation's first steps, and DFT finished it. No distortion of lower symmetry was looked for, except any that an order of spins or orbitals brings, so the crystal may be unstable against one.", "The hull is built from a list of measured and predicted phases of these elements, in the same method. Most of those were relaxed by a learned potential and then loosely by DFT, which in a few left the potential's cell as it was.", "In our tests the cohesive energies of 22 transition metals missed by 0.4 eV per atom on average, and a compound carries its elements' errors in proportion.", "A label such as Zr1 counts that element's sites, in the structure's order.", "The formation energy is relative to ω-Zr (lower in r²SCAN than its usual form), O₂ molecules and N₂ molecules.", "The gap in r²SCAN is typically 20 to 30% too narrow, by our tests."], "structure": {"cell": {"a": 8.784, "b": 8.788, "c": 8.79, "alpha": 109.63, "beta": 109.41, "gamma": 109.35}, "sites": [["Zr", "1a", 0, 0, 0], ["Zr", "1a", 0.0012, 0.4944, 0.5106], ["Zr", "1a", 0.0302, 0.2719, 0.8198], ["Zr", "1a", 0.21, 0.2385, 0.5383], ["Zr", "1a", 0.2387, 0.0142, 0.7858], ["Zr", "1a", 0.2442, 0.5279, 0.2992], ["Zr", "1a", 0.2882, 0.8159, 0.0389], ["Zr", "1a", 0.4627, 0.7696, 0.749], ["Zr", "1a", 0.4892, 0.0564, 0.5672], ["Zr", "1a", 0.5119, 0.5708, 0.0764], ["Zr", "1a", 0.529, 0.2729, 0.3287], ["Zr", "1a", 0.7157, 0.7443, 0.5426], ["Zr", "1a", 0.7391, 0.5291, 0.7797], ["Zr", "1a", 0.7413, 0.0186, 0.2923], ["Zr", "1a", 0.7876, 0.3154, 0.0439], ["Zr", "1a", 0.9616, 0.7697, 0.2564], ["O", "1a", 0.0242, 0.7512, 0.0315], ["O", "1a", 0.2342, 0.5567, 0.0456], ["O", "1a", 0.2908, 0.3005, 0.824], ["O", "1a", 0.4725, 0.4809, 0.2714], ["O", "1a", 0.5227, 0.0641, 0.8366], ["O", "1a", 0.7342, 0.2477, 0.2363], ["O", "1a", 0.7813, 0.2852, 0.7797], ["O", "1a", 0.9894, 0.0372, 0.2551], ["N", "1a", 0.0071, 0.2542, 0.0601], ["N", "1a", 0.0186, 0.5684, 0.2999], ["N", "1a", 0.2052, 0.7559, 0.7557], ["N", "1a", 0.2159, 0.9833, 0.5178], ["N", "1a", 0.2618, 0.49, 0.5256], ["N", "1a", 0.2816, 0.0721, 0.0606], ["N", "1a", 0.4769, 0.3012, 0.5524], ["N", "1a", 0.4851, 0.7976, 0.5154], ["N", "1a", 0.5129, 0.0191, 0.324], ["N", "1a", 0.5205, 0.7866, 0.0185], ["N", "1a", 0.7003, 0.5104, 0.012], ["N", "1a", 0.72, 0.7672, 0.8053], ["N", "1a", 0.7611, 0.7989, 0.3323], ["N", "1a", 0.7878, 0.5335, 0.556], ["N", "1a", 0.974, 0.2637, 0.5613], ["N", "1a", 0.9777, 0.9957, 0.742]], "relaxed_in": "r²SCAN", "before_relaxation": {"source": "a calculated one from the Materials Project", "space_group": "P1", "cell": {"a": 8.788, "b": 8.792, "c": 8.793, "alpha": 109.63, "beta": 109.41, "gamma": 109.36}, "sites": [["Zr", "1a", 0, 0, 0], ["Zr", "1a", 0.0012, 0.4946, 0.5106], ["Zr", "1a", 0.0302, 0.272, 0.8198], ["Zr", "1a", 0.21, 0.2386, 0.5382], ["Zr", "1a", 0.2388, 0.0144, 0.7859], ["Zr", "1a", 0.2442, 0.5279, 0.299], ["Zr", "1a", 0.2881, 0.816, 0.0388], ["Zr", "1a", 0.4628, 0.7697, 0.7489], ["Zr", "1a", 0.4892, 0.0564, 0.5672], ["Zr", "1a", 0.5119, 0.5709, 0.0764], ["Zr", "1a", 0.5291, 0.2731, 0.3287], ["Zr", "1a", 0.7158, 0.7444, 0.5425], ["Zr", "1a", 0.739, 0.5291, 0.7797], ["Zr", "1a", 0.7413, 0.0187, 0.2923], ["Zr", "1a", 0.7876, 0.3155, 0.0439], ["Zr", "1a", 0.9617, 0.7699, 0.2564], ["O", "1a", 0.0241, 0.7513, 0.0316], ["O", "1a", 0.2342, 0.5568, 0.0456], ["O", "1a", 0.2907, 0.3006, 0.824], ["O", "1a", 0.4726, 0.481, 0.2714], ["O", "1a", 0.5227, 0.0642, 0.8365], ["O", "1a", 0.7342, 0.2479, 0.2364], ["O", "1a", 0.7814, 0.2855, 0.7797], ["O", "1a", 0.9894, 0.0373, 0.2551], ["N", "1a", 0.007, 0.2542, 0.0601], ["N", "1a", 0.0187, 0.5684, 0.2999], ["N", "1a", 0.2053, 0.756, 0.7557], ["N", "1a", 0.2159, 0.9834, 0.5177], ["N", "1a", 0.2618, 0.4901, 0.5255], ["N", "1a", 0.2816, 0.0722, 0.0606], ["N", "1a", 0.4769, 0.3014, 0.5524], ["N", "1a", 0.4851, 0.7977, 0.5154], ["N", "1a", 0.513, 0.0193, 0.324], ["N", "1a", 0.5204, 0.7867, 0.0184], ["N", "1a", 0.7003, 0.5104, 0.012], ["N", "1a", 0.7199, 0.7674, 0.8054], ["N", "1a", 0.7611, 0.799, 0.3323], ["N", "1a", 0.7878, 0.5337, 0.5561], ["N", "1a", 0.9741, 0.2639, 0.5613], ["N", "1a", 0.9777, 0.9957, 0.7419]]}}, "values": {"formation_energy_eV_per_atom": -2.402, "energy_above_hull_meV_per_atom": 0, "cohesive_energy_eV_per_atom": 7.16, "band_gap_eV": 1.96, "gap_is_direct": false, "least_direct_gap_eV": 2.17, "density_g_per_cm3": 5.76, "volume_Å3_per_atom": 13.06, "magnetic_order": "none", "dimensions_of_bonding": 3, "is_polar": true, "nearest_neighbours_Å": {"Zr–N": 2.08, "Zr–O": 2.11}, "neighbours": {"Zr1, Zr5, Zr6, Zr9, Zr11, Zr13, Zr14 and Zr16": "4 N at 2.09 to 2.25 Å and 2 O at 2.19 to 2.36 Å", "Zr2, Zr8 and Zr12": "5 N at 2.12 to 2.26 Å and 1 O at 2.25 to 2.32 Å", "Zr3 and Zr15": "3 N at 2.12 to 2.24 Å and 3 O at 2.11 to 2.23 Å", "Zr4 and Zr7": "4 N at 2.15 to 2.22 Å and 2 O at 2.16 to 2.19 Å", "Zr10": "3 N (1 at 2.08, 1 at 2.11 and 1 at 2.16 Å) and 3 O (1 at 2.19, 1 at 2.21 and 1 at 2.32 Å)", "O1, O2, O4, O5, O6, O7 and O8": "4 Zr at 2.11 to 2.36 Å", "O3": "4 Zr at 2.18 to 2.29 Å", "N1, N2, N3, N4, N5, N6, N7, N9, N10, N12, N13 and N14": "4 Zr at 2.09 to 2.26 Å", "N8, N11 and N15": "4 Zr at 2.08 to 2.25 Å", "N16": "4 Zr at 2.12 to 2.20 Å"}, "shortest_distances_of_other_pairs_Å": {"Zr–Zr": 3.21}, "lowest_mixture_of_other_formulas": [{"formula": "Zr3O3N2", "space_group": "Cm", "share_of_atoms": 0.533, "formation_energy_eV_per_atom": -2.903, "structure_is_from": "the Materials Project"}, {"formula": "Zr3N4", "space_group": "Pnma", "share_of_atoms": 0.467, "formation_energy_eV_per_atom": -1.806, "structure_is_from": "the Materials Project"}], "energy_above_that_mixture_meV_per_atom": -11}, "notes_on_the_results": {"notes": ["Through its 1 to 3 O and 3 to 5 N, each Zr shares edges with 6 Zr, and corners with 6 Zr (Zr–N/O–Zr 121 to 129°).", "No moments survive from a start with parallel spins.", "The band gap is indirect, from a point near k = (0.29, −0.31, 0.42) to Γ. The least direct gap lies at Γ. Here k is in the reciprocal axes of the conventional cell."]}, "run_times": {"relaxation_and_ground_state": ["The learned potential PET-MAD, first guess at the structure, which DFT may not use (40 atoms): 11 s on 4 vCPUs (Intel Xeon).", "r²SCAN single point, 2 runs (40 atoms): 29 s (3×3×3 k-mesh, spin-polarised) and 56 s (96 k-points) on 16 vCPUs (AMD EPYC).", "r²SCAN relaxation (40 atoms, 3×3×3 k-mesh, 5 steps): 34 s on 16 vCPUs (AMD EPYC).", "r²SCAN single point with band energies, 2 runs (40 atoms, 3×3×3 k-mesh): 34 s (bands at 25 k-points) and 86 s (bands at 127 k-points) on 16 vCPUs (AMD EPYC).", "Together these used 64 vCPU-minutes."]}}